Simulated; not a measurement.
{"formula": "InSe", "space_group": "P-6m2", "property": "point defect", "of": {"defect": "Se vacancy", "site": ["Se", "2i", "2/3", "1/3", 0.158]}, "method": {"name": "r²SCAN+rVV10 supercell at one k-point, searched from several starting structures in PBEsol, corrected for its size, and set against HSE06's band edges", "program": "VASP 6.6.1, with our DFT code for the band edges and the permittivity, and pydefect 0.10.1 for the correction", "known_error": "Seven anion vacancies' levels were 0.6 eV from measured ones on average; formation energies were 0.5 eV off for Schottky and Frenkel pairs, nearly all in halides, and a like calculation of neutral oxygen vacancies was 0.8 eV off."}, "caution": "Some of these results are doubtful; see the notes after them.", "values": {"host_band_gap_eV": 1.15, "stable_charges": [0, -1], "transition_levels": [{"charges": "0/-1", "above_valence_band_eV": 1.03, "below_conduction_band_eV": 0.12}], "formation_energy_with_fermi_level_at_valence_band_top_eV": {"+2": 1.8, "+1": 1.63, "0": 1.29, "-1": 2.31, "-2": 3.7}, "formation_energy_with_fermi_level_in_mid_gap_eV": 1.29, "growth_for_these_energies": {"favours_the_defect": "most", "chemical_potentials_from_elements_at_0_K_eV": {"Se": -1.31}, "in_equilibrium_with": ["elemental In"]}, "opposite_growth": {"chemical_potentials_from_elements_at_0_K_eV": {"Se": -0.73}, "in_equilibrium_with": ["solid In₂Se₃ from the Materials Project"], "adds_to_formation_energy_eV": 0.58}, "unpaired_electrons": {"0": 0, "-1": 1}}, "structure": {"cell": {"a": 4.019, "c": 16.836}, "sites": [["In", "2g", 0, 0, 0.0827], ["In", "2h", "1/3", "2/3", 0.4173], ["Se", "2g", 0, 0, 0.342], ["Se", "2i", "2/3", "1/3", 0.158]], "relaxed_in": "r²SCAN+rVV10", "starting_structure": "a calculated one from the Materials Project"}, "ground_state": {"method": "r²SCAN+rVV10", "program": "our DFT code", "energy_above_hull_meV_per_atom": 0, "magnetic_order": "none"}, "notes_on_the_results": {"notes": ["Charges from +2 to −2 were calculated, in a supercell of 56 atoms whose images lie 10.6 Å apart. There, at one mean-value k-point, away from Γ, VASP relaxed 16 defect structures with PBEsol, and then, with r²SCAN+rVV10, the best at each charge that the defect held. A relaxation stops, often at its first step in the second functional, once it is predicted to gain under 4 meV more in the first or 8 meV in the second, and that gain is counted. One that runs out of steps may have up to 50 meV left. The size correction (after Kumagai and Oba) uses a static permittivity taken as 7.6 to 10.7 by axis. In our DFT code's perturbation theory with r²SCAN a polar vibration is too near zero in frequency to fix the permittivity, and that vibration is taken as real and very soft. Of two sites it is on the one that is lowest at a charge of 0, by 0.00 eV in PBEsol. Its other charges were started only there, and on another site its levels may differ.", "Aligned by the mean electrostatic potential, HSE06's valence-band top lies 0.18 eV below r²SCAN+rVV10's, and its conduction-band bottom 0.18 eV above r²SCAN+rVV10's, whose gap is 0.79 eV with the supercell's settings. Unless it is said below, a deep level stays put while those edges move, so its depth changes by that edge's shift.", "No positive state was found to be stable in the gap (though the crossing (+1/0) lies only 0.34 eV inside the valence band).", "At a charge of 0, its 3 nearest In (at first 2.64 Å away) move about 0.35 Å inwards. At a charge of −1, with one unpaired electron and 46% of the atoms' spin on three In, its 3 nearest In (at first 2.64 Å away) move by 0.3 to 0.6 Å inwards.", "At a charge of +2 it or the atoms near it can rearrange, but the best such structure that was found misses being stable by 0.51 eV where it comes nearest: its 3 nearest In (at first 2.64 Å away) move about 0.45 Å outwards.", "At a charge of +1 and −2, where it isn't stable, the last carriers may be the band's own, which only so small a cell holds near the defect. The level (0/−1) lies inside r²SCAN's own conduction band, and would leave the gap if it moved with that edge to HSE06's.", "The remaining notes are on the crystal's structure and ground state.", "At its size, the gap in r²SCAN+rVV10 is typically 20 to 40% too narrow, by our tests, and can be under half the real one."]}, "run_times": {"this_property": ["Our DFT code, r²SCAN single point, 2 runs (8 atoms): 5 s (72 k-points) and 11 s (243 k-points) on 4 vCPUs (AMD EPYC).", "Our DFT code, r²SCAN single point with band energies, 3 runs (8 atoms): from 10 s (128 k-points, bands at 3 k-points) to 23 s (128 k-points, bands at 78 k-points) on 4 vCPUs (AMD EPYC), summing to 44 s.", "Our DFT code, HSE06 single point (8 atoms, 98 k-points): 39 s on 16 vCPUs (AMD EPYC).", "Our DFT code, r²SCAN DFPT Γ-point phonons, permittivity and Born charges with their ground state (8 atoms, 128 k-points, 128-point k-mesh for the density and further k-points of its own for the field's response): 47 s on 16 vCPUs (AMD EPYC).", "pydefect, finite-size charge corrections, 16 runs: 2 to 3 s each on 4 vCPUs, summing to 34 s.", "Its runs, timed or not, include those on the perfect crystal, and any on an element, but not those behind its hull of competing phases."]}}